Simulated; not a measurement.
{"material": "amorphous SiO₂/largely crystalline HfO₂ with an oxide layer of 75% Po and 25% Dy", "family": "dipole layers between amorphous silica and largely crystalline hafnia", "design": {"dopant": "Dy", "codopant": "Po", "share": 75}, "added_cations_1e14_per_cm2": {"Dy": 1.81, "Po": 5.44}, "method": "Learned potentials made this structure. NEP89 quenched the two films, and PET-MAD relaxed them, and then, with every mass set to 25 u, melted the middle of the stack at 5000 K, held it at 3200 K for 4.5 ps, cooled it to 1400 K in 9 ps and then to 100 K, and relaxed it. r²SCAN in our DFT code at 500 eV (PAW, Γ point, dipole correction) then relaxed it for up to 12 steps, towards 0.12 eV/Å. Atoms tagged 0 stayed where the potentials put them, and those tagged 2 moved as one body. The undoped stacks' and crystalline oxides' values were calculated beforehand in our DFT code, with the same PAW files. A threshold shift is the vacuum step of a blank, which is the same stack with a layer of HfO₂, less this stack's. The learned potential is poor for open 4f shells, so it melted Y in place of Dy, and only the DFT relaxation tells the two apart. There Dy is trivalent, with its 4f electrons held in the core, so their levels are left out of the gap.", "check_against_measurements": "This method missed its check: for six elements, differences between mean shifts were 0.32 V off, where 0.25 was allowed and predicting no change gives 0.44. That supports a large change's direction, and not its size. The other quantities are unchecked. Measured with Dy alone, in other stacks: about −0.25 V from a 1 nm cap, of which an unknown share reached the interface (Van Elshocht et al., Journal of Vacuum Science and Technology B 27, 209, 2009). No measured shift was compared for Po.", "limits": "There is no silicon channel, gate metal or fixed charge, and the layer was put at the interface by hand. The potentials have no explicit long-range electrostatics. PET-MAD's energies favour large dipoles more than r²SCAN's do, so it probably exaggerates differences between layers. The slab's free faces can set its gap. The melt's height is fixed by an assumed volume for each oxide, which the added thickness mostly repeats.", "note": "This is one small glass. Its step scatters from glass to glass by 0.6 to 1.2 V, depending on the layer, so only the mean of many is a prediction. A state's shares are as our DFT code divides it among the atoms, and another division would give other shares.", "caution": "Some of these results are doubtful; see the notes after them.", "zero_of_the_shifts": "The blank only adds HfO₂ to HfO₂, which should shift nothing, yet its vacuum step lies 0.26 ± 0.05 V from that of the stack with no layer, for an unknown cause. So the zero of these shifts is unsure by about that much, and those from the blank were mostly more negative than the measured ones.", "threshold_shift_of_all_cells_V": {"mean": -0.756, "standard_error": 0.068, "cells": 127, "mean_from_the_stack_with_no_layer": -0.495}, "r2SCAN": {"vacuum_step_hafnia_less_silica_eV": -1.991, "slab_gap_eV": 2.915, "highest_filled_state_shares": {"O": 0.9, "Si": 0.03, "Hf": 0.0, "Po": 0.06, "Dy": 0.0}, "lowest_empty_state_shares": {"O": 0.5, "Si": 0.02, "Hf": 0.02, "Po": 0.44, "Dy": 0.01}, "threshold_shift_V": 0.568, "largest_force_left_eV_per_angstrom": 0.073, "dopants": {"Dy": {"effective_coordination_number": 5.48, "oxygen_bond_angstrom": 2.247, "share_of_its_oxygens_on_Si": 0.17, "share_of_its_oxygens_on_Hf": 0.67}, "Po": {"effective_coordination_number": 3.56, "oxygen_bond_angstrom": 2.066, "share_of_its_oxygens_on_Si": 0.43, "share_of_its_oxygens_on_Hf": 0.52}}, "Si_O_Si_bridges": 41, "oxygens_on_one_Si": 14, "O_O_bonds": 0}, "structure_from_the_learned_potentials": {"cell_angstrom": [10.5, 10.5, 30.0], "elements": "O O Si O O O O O O Si Si O Si Si Si O O O Si O O O Si O O O Si Si O O Si O O O Si O Si O O Si O O O O O Si O Si O Si Si O O Si Si Si O O O O O Si O O O O Si Si O O O O Hf Hf O Hf O O Hf O Hf O O Hf Hf O Hf O Hf O O O O O O Hf O O O O O Hf O Hf O O Hf Hf O O Hf O O O O O O O O O Hf O O O O Hf O O Hf Hf Hf O O Hf O Hf Hf O O O O O Hf O Po O Po O O O O Dy O O O Dy O Po Po O Po O O Po O O O", "tags": "10000100011111010100010000011110100100011101110110011100100100010010101011121212111122212122221111112211112121212221212212112212111122222222112211111111111111111111111", "positions_angstrom": [[5.255, 4.119, 10.436], [2.27, 1.735, 8.669], [4.449, 5.534, 6.471], [8.019, 7.15, 5.479], [8.524, 3.012, 6.703], [9.343, 4.509, 11.271], [5.318, 6.712, 5.73], [0.569, 9.319, 8.919], [6.514, 10.289, 7.969], [2.96, 0.806, 9.829], [0.669, 7.378, 12.351], [5.792, 8.626, 10.006], [0.889, 1.54, 11.878], [0.036, 9.932, 13.874], [6.81, 8.898, 8.786], [0.021, 0.758, 12.972], [5.598, 1.404, 6.106], [8.325, 9.054, 9.404], [6.651, 0.181, 6.371], [6.735, 7.722, 7.676], [9.37, 0.597, 8.122], [5.948, 2.374, 12.347], [8.494, 4.187, 7.816], [1.124, 5.967, 8.594], [9.398, 8.479, 7.17], [2.342, 7.92, 7.448], [1.857, 1.486, 7.081], [9.356, 3.125, 10.415], [4.288, 1.552, 10.427], [1.744, 7.121, 15.348], [7.513, 1.925, 12.508], [7.057, 4.287, 8.516], [8.2, 2.891, 13.643], [2.818, 5.676, 6.377], [5.484, 4.293, 8.861], [1.33, 2.817, 12.755], [4.62, 2.615, 6.604], [8.17, 0.663, 5.934], [8.886, 5.684, 7.4], [2.646, 6.445, 14.163], [9.128, 9.871, 14.697], [2.229, 4.931, 13.809], [1.88, 10.378, 6.849], [3.312, 6.824, 10.141], [0.087, 2.123, 10.627], [1.852, 6.196, 10.089], [4.791, 5.529, 8.066], [2.245, 4.08, 12.42], [8.305, 5.769, 18.901], [1.972, 9.331, 8.082], [1.638, 6.504, 7.128], [8.097, 2.234, 10.996], [4.256, 6.464, 14.499], [8.216, 6.671, 15.995], [9.27, 1.555, 6.799], [6.573, 7.714, 6.057], [0.703, 7.153, 10.778], [0.367, 1.914, 6.522], [4.869, 4.063, 5.871], [7.435, 0.417, 13.058], [4.868, 2.918, 8.205], [9.285, 6.987, 6.517], [3.149, 9.836, 9.074], [6.712, 6.613, 16.901], [9.59, 3.572, 8.844], [6.321, 9.27, 5.584], [4.801, 2.81, 11.321], [9.541, 9.507, 8.426], [2.048, 0.643, 11.182], [3.066, 2.214, 6.284], [1.841, 4.822, 11.044], [0.346, 6.641, 6.126], [4.829, 9.768, 20.381], [8.343, 9.629, 20.44], [1.12, 0.516, 18.784], [3.082, 0.852, 22.984], [6.343, 3.276, 20.168], [8.332, 9.944, 22.505], [6.713, 1.669, 18.959], [6.58, 7.539, 24.519], [6.944, 9.438, 14.311], [1.308, 5.999, 18.93], [10.244, 8.531, 20.265], [8.314, 4.403, 20.344], [10.081, 6.1, 22.995], [3.078, 4.726, 24.469], [8.335, 3.435, 24.092], [7.753, 7.488, 14.665], [4.833, 8.687, 24.09], [6.68, 0.582, 20.808], [1.333, 7.216, 22.703], [4.83, 1.97, 22.699], [4.832, 7.218, 22.701], [3.079, 9.976, 24.452], [4.871, 5.698, 18.855], [10.07, 1.921, 19.08], [5.191, 10.301, 15.06], [10.055, 0.586, 20.847], [3.495, 1.911, 16.667], [8.377, 0.432, 18.853], [10.08, 7.538, 24.518], [3.082, 6.099, 22.996], [3.181, 3.407, 20.212], [1.334, 9.811, 20.375], [3.649, 7.125, 17.088], [1.112, 3.174, 18.709], [6.581, 6.102, 22.992], [4.782, 4.525, 20.476], [10.085, 2.285, 24.512], [6.433, 2.027, 16.913], [8.332, 8.69, 24.09], [6.135, 4.136, 15.286], [8.337, 4.694, 22.513], [1.336, 1.97, 22.693], [1.327, 9.942, 22.505], [6.593, 5.812, 20.868], [6.584, 9.982, 24.462], [4.918, 0.702, 18.919], [4.837, 9.943, 22.506], [10.086, 4.728, 24.47], [1.284, 4.481, 20.298], [3.082, 2.282, 24.519], [6.588, 8.555, 20.766], [4.921, 8.302, 18.967], [4.827, 4.692, 22.513], [4.831, 3.435, 24.094], [10.024, 5.813, 20.783], [6.582, 4.729, 24.464], [3.141, 7.098, 19.096], [9.947, 6.998, 18.925], [6.578, 7.137, 19.244], [3.048, 0.578, 20.828], [8.33, 7.219, 22.701], [10.084, 0.851, 22.986], [6.582, 2.288, 24.515], [1.332, 8.686, 24.09], [6.582, 0.853, 22.987], [3.084, 7.536, 24.521], [10.081, 9.98, 24.46], [8.333, 1.97, 22.699], [8.212, 8.293, 18.893], [3.101, 5.872, 20.85], [1.334, 3.434, 24.091], [1.332, 4.69, 22.51], [5.008, 5.523, 16.271], [8.353, 3.05, 18.706], [9.234, 9.997, 16.831], [9.412, 7.322, 16.892], [7.247, 6.425, 11.532], [5.762, 8.587, 12.9], [8.694, 5.18, 15.606], [2.911, 1.783, 18.766], [2.967, 8.59, 20.465], [10.251, 6.264, 13.118], [7.315, 9.823, 16.387], [8.192, 3.143, 15.888], [0.058, 8.788, 12.755], [5.308, 7.281, 11.451], [4.993, 1.8, 15.393], [9.572, 1.575, 16.833], [8.424, 5.376, 12.878], [2.246, 7.322, 12.859], [10.034, 3.3, 20.637], [2.554, 8.749, 16.289], [1.136, 9.894, 15.055], [3.717, 3.437, 12.319], [1.639, 8.44, 18.111]]}, "structure_after_r2SCAN": {"cell_angstrom": [10.5, 10.5, 30.0], "elements": "O O Si O O O O O O Si Si O Si Si Si O O O Si O O O Si O O O Si Si O O Si O O O Si O Si O O Si O O O O O Si O Si O Si Si O O Si Si Si O O O O O Si O O O O Si Si O O O O Hf Hf O Hf O O Hf O Hf O O Hf Hf O Hf O Hf O O O O O O Hf O O O O O Hf O Hf O O Hf Hf O O Hf O O O O O O O O O Hf O O O O Hf O O Hf Hf Hf O O Hf O Hf Hf O O O O O Hf O Po O Po O O O O Dy O O O Dy O Po Po O Po O O Po O O O", "tags": "10000100011111010100010000011110100100011101110110011100100100010010101011121212111122212122221111112211112121212221212212112212111122222222112211111111111111111111111", "positions_angstrom": [[5.204, 4.183, 10.428], [2.27, 1.735, 8.669], [4.449, 5.534, 6.471], [8.019, 7.15, 5.479], [8.524, 3.012, 6.703], [9.283, 4.487, 11.285], [5.318, 6.712, 5.73], [0.569, 9.319, 8.919], [6.514, 10.289, 7.969], [2.904, 0.792, 9.839], [0.377, 7.427, 12.243], [5.741, 8.646, 9.961], [0.819, 1.501, 11.827], [-0.263, 9.964, 13.735], [6.81, 8.898, 8.786], [-0.149, 0.826, 12.908], [5.598, 1.404, 6.106], [8.323, 9.054, 9.408], [6.651, 0.181, 6.371], [6.735, 7.722, 7.676], [9.37, 0.597, 8.122], [5.858, 2.454, 12.321], [8.494, 4.187, 7.816], [1.124, 5.967, 8.594], [9.398, 8.479, 7.17], [2.342, 7.92, 7.448], [1.857, 1.486, 7.081], [9.305, 3.133, 10.399], [4.14, 1.64, 10.501], [1.409, 7.179, 15.199], [7.392, 1.886, 12.405], [7.057, 4.287, 8.516], [8.042, 2.742, 13.627], [2.818, 5.676, 6.377], [5.484, 4.293, 8.861], [1.393, 2.724, 12.697], [4.62, 2.615, 6.604], [8.17, 0.663, 5.934], [8.886, 5.684, 7.4], [2.327, 6.486, 14.044], [8.8, 9.878, 14.485], [1.929, 4.95, 13.764], [1.88, 10.378, 6.849], [3.146, 6.915, 10.193], [0.038, 2.133, 10.599], [1.716, 6.219, 10.104], [4.791, 5.529, 8.066], [2.14, 4.098, 12.394], [7.938, 5.835, 18.606], [1.972, 9.331, 8.082], [1.638, 6.504, 7.128], [8.015, 2.252, 10.926], [3.944, 6.521, 14.324], [7.857, 6.741, 15.759], [9.27, 1.555, 6.799], [6.573, 7.714, 6.057], [0.46, 7.096, 10.692], [0.367, 1.914, 6.522], [4.869, 4.063, 5.871], [7.195, 0.33, 12.75], [4.868, 2.918, 8.205], [9.285, 6.987, 6.517], [3.149, 9.836, 9.074], [6.362, 6.708, 16.654], [9.59, 3.572, 8.844], [6.321, 9.27, 5.584], [4.698, 2.912, 11.333], [9.541, 9.507, 8.426], [1.942, 0.552, 11.146], [3.066, 2.214, 6.284], [1.736, 4.825, 11.017], [0.346, 6.641, 6.126], [4.441, 9.848, 20.082], [7.969, 9.701, 20.152], [0.757, 0.588, 18.471], [2.696, 0.924, 22.679], [5.963, 3.351, 19.844], [7.946, 10.016, 22.2], [6.323, 1.722, 18.668], [6.195, 7.611, 24.213], [6.593, 9.462, 14.061], [0.937, 6.062, 18.633], [9.883, 8.613, 19.965], [7.929, 4.471, 20.039], [9.696, 6.172, 22.69], [2.692, 4.797, 24.164], [7.949, 3.507, 23.786], [7.395, 7.511, 14.408], [4.447, 8.758, 23.784], [6.289, 0.659, 20.512], [0.947, 7.288, 22.398], [4.444, 2.042, 22.393], [4.446, 7.29, 22.395], [2.694, 10.048, 24.147], [4.519, 5.774, 18.582], [9.699, 1.975, 18.771], [4.865, 10.427, 14.743], [9.681, 0.661, 20.537], [3.171, 2.026, 16.33], [7.978, 0.493, 18.571], [9.694, 7.61, 24.213], [2.696, 6.171, 22.69], [2.809, 3.485, 19.85], [0.975, 9.894, 20.077], [3.304, 7.151, 16.847], [0.719, 3.25, 18.392], [6.195, 6.174, 22.687], [4.407, 4.585, 20.184], [9.7, 2.357, 24.207], [6.082, 2.087, 16.632], [7.946, 8.761, 23.785], [5.832, 4.22, 15.063], [7.951, 4.766, 22.207], [0.95, 2.041, 22.388], [0.941, 10.013, 22.2], [6.218, 5.881, 20.569], [6.198, 10.053, 24.156], [4.535, 0.764, 18.608], [4.451, 10.014, 22.201], [9.701, 4.8, 24.164], [0.901, 4.538, 19.988], [2.696, 2.354, 24.213], [6.205, 8.635, 20.466], [4.534, 8.385, 18.672], [4.442, 4.764, 22.208], [4.445, 3.507, 23.788], [9.643, 5.887, 20.478], [6.196, 4.8, 24.158], [2.772, 7.164, 18.836], [9.584, 7.067, 18.655], [6.202, 7.22, 18.958], [2.662, 0.664, 20.506], [7.944, 7.29, 22.396], [9.698, 0.922, 22.68], [6.196, 2.36, 24.209], [0.946, 8.757, 23.785], [6.196, 0.925, 22.682], [2.698, 7.608, 24.216], [9.695, 10.051, 24.155], [7.947, 2.041, 22.394], [7.846, 8.363, 18.619], [2.723, 5.93, 20.553], [0.949, 3.506, 23.786], [0.946, 4.762, 22.205], [4.688, 5.567, 16.051], [7.977, 3.121, 18.377], [8.849, 10.013, 16.591], [9.055, 7.422, 16.628], [7.137, 6.479, 11.45], [5.323, 8.573, 12.756], [8.355, 5.253, 15.399], [2.531, 1.864, 18.411], [2.596, 8.657, 20.199], [9.931, 6.402, 13.075], [6.938, 9.869, 16.129], [7.894, 3.2, 15.77], [-0.17, 8.886, 12.558], [5.14, 7.258, 11.288], [4.688, 1.905, 15.087], [9.239, 1.573, 16.593], [8.211, 5.388, 12.767], [1.95, 7.354, 12.741], [9.648, 3.375, 20.326], [2.252, 8.804, 16.075], [0.759, 9.885, 14.99], [3.695, 3.649, 12.359], [1.303, 8.533, 17.856]]}, "notes_on_the_results": {"known_limit": "Where our DFT code holds a lanthanide's 4f shell in the core, it uses pslibrary's PAW files with an added f projector. That projector was set by agreement with VASP, so a repeat in VASP isn't wholly independent. "}, "run_times": ["melt and quench of 2 cells with the learned potential PET-MAD, 64 runs (167 atoms): 2,096 to 4,806 s each on 4 vCPUs (AMD EPYC, Intel Xeon).", "r²SCAN relaxation in our DFT code, 128 runs (167 atoms): 538 to 2,374 s each on 16 vCPUs (AMD EPYC, Intel Xeon).", "HSE06 single point in our DFT code, 4 runs (167 atoms): 766 to 1,958 s each on 16 vCPUs (AMD EPYC, Intel Xeon)."]}